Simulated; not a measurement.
{"material": "Ti(0001) on TiO₂(101) (anatase structure)", "family": "metal films on ceramics with which they would react", "design": {"metal": "Ti(0001)", "substrate": "anatase(101)"}, "interface": "Ti(0001) on TiO₂(101) (anatase structure)", "metal_structure": "hcp", "model": "A clean film on a clean face, at 0 K. It is strained to a common cell with at least six of its atoms to a layer, and never to a smaller one or a multiple of that, even where the two lattices match, so it usually meets the face at many different sites. The work of adhesion is the work to part them, or twice the metal's surface energy if that is less. The contact angle follows from it by the Young–Dupré equation.", "method": "r²SCAN+rVV10 with PAW at 450 eV, in the DFT code. The learned potential PET-MAD searched for the face's reconstruction and the film's placing, and DFT relaxed the lowest that it found, with the ceramic's lower half held and the film's outer layers rigid. There is no dipole correction. Each material's crystal and surface energy, and an insulator's band edges, were calculated once beforehand, and aren't among this design's timed runs.", "check_against_measurements": {"summary": "This method failed its check. On 45 pairs that would react, changes in the work of adhesion were 1.3 J/m² from those of liquid drops, mostly read at second hand, where 0.45 was allowed and predicting none gives 0.94. Under half of the large changes had the right sign. The drops' works were divided by 0.78, for temperature. A real drop lies on the products of its reaction, while this film lies on the unreacted crystal. The angle was not scored, and the height and any barrier are unchecked.", "properties": {}}, "warnings": ["A barrier below about 1 eV may be no barrier at all, since r²SCAN's Fermi level stops near its own conduction edge, which lies up to 0.8 eV below HSE06's.", "There is no Hubbard U, and no spin unless the metal is a magnet, so electrons that pass to the oxide's cations are poorly described."], "caution": "Some of these results are doubtful; see the notes after them.", "work_of_adhesion_J_per_m2": 3.22, "work_to_part_J_per_m2": 3.22, "work_to_part_before_sides_relax_J_per_m2": 5.66, "work_to_part_by_PET_MAD_J_per_m2": 2.97, "given_back_as_sides_relax_J_per_m2": {"film": 0.21, "ceramic": 2.22}, "contact_angle_degrees": 70, "metal_surface_energy_J_per_m2": 2.4, "ceramic_surface_energy_mean_of_both_faces_J_per_m2": 0.91, "first_layer_above_highest_ceramic_atom_angstrom": 1.06, "first_layer_to_nearest_ceramic_atom": {"Ti–O": {"least_angstrom": 1.94, "mean_angstrom": 2.06, "film_atoms": 8, "film_atoms_near_the_least": 8, "near_means_within_angstrom": 0.35}, "Ti–Ti": {"least_angstrom": 2.73, "mean_angstrom": 2.88, "film_atoms": 8, "film_atoms_near_the_least": 8, "near_means_within_angstrom": 0.35}}, "in_the_top_angstrom_of_a_cell_of_the_bare_face": "2 O and 1 Ti", "area_angstrom2": 58.0, "film_principal_strains": [0.0104, -0.0329], "angle_as_laid_between_film_shortest_in_plane_bond_and_face_shortest_repeat_degrees": 0.0, "k_mesh": [4, 4, 1], "electron_barrier_with_HSE06_edges_eV": -0.04, "ceramic_HSE06_gap_on_its_mesh_eV": 3.67, "barrier_range_over_the_middle_atoms_eV": 0.69, "barrier_definition": "The bulk's HSE06 conduction edge, lined up on the electrostatic potential at the slab's middle atoms, less the slab's r²SCAN+rVV10 Fermi level. The range is the span of those atoms' line-ups. That span is between single sites of a thin, relaxed slab, and isn't the mean's error. In 173 test designs the innermost atoms alone moved the mean by at most about 0.25 eV.", "bulk_HSE06_and_r2SCAN_edges_seconds_on_16_CPUs": 140, "structure_relaxed_by_PET_MAD": {"cell_angstrom": [[-6.766, -3.543, 0.0], [2.85, -7.086, 0.0], [0.0, 0.0, 28.723]], "elements": ["O", "O", "O", "Ti", "Ti", "Ti", "O", "O", "O", "O", "O", "O", "Ti", "Ti", "Ti", "O", "O", "O", "O", "O", "O", "Ti", "Ti", "Ti", "O", "O", "O", "O", "O", "O", "Ti", "Ti", "Ti", "O", "O", "O", "O", "O", "O", "Ti", "Ti", "Ti", "O", "O", "O", "O", "O", "O", "Ti", "Ti", "Ti", "O", "O", "O", "Ti", "Ti", "Ti", "Ti", "Ti", "Ti", "Ti", "Ti", "Ti", "Ti", "Ti", "Ti", "Ti", "Ti", "Ti", "Ti", "Ti", "Ti", "Ti", "Ti", "Ti", "Ti", "Ti", "Ti", "Ti", "Ti", "Ti", "Ti", "Ti", "Ti", "Ti", "Ti"], "positions_angstrom": [[-2.607, -5.076, 5.5], [-1.302, -1.533, 5.5], [-3.912, -8.618, 5.5], [-4.117, -4.518, 6.312], [0.039, -8.061, 6.312], [1.344, -4.518, 6.312], [-5.259, -6.11, 6.119], [-3.954, -2.567, 6.119], [0.202, -6.11, 6.119], [-5.957, -3.84, 6.902], [-1.802, -7.383, 6.902], [-0.496, -3.84, 6.902], [-0.19, -1.941, 6.95], [-2.801, -9.027, 6.95], [-1.495, -5.484, 6.95], [-3.273, -4.829, 7.853], [-1.968, -1.286, 7.853], [-4.579, -8.372, 7.853], [0.14, -2.063, 8.957], [-2.471, -9.149, 8.957], [-1.166, -5.606, 8.957], [-2.85, -4.986, 9.723], [-1.545, -1.443, 9.723], [-4.156, -8.528, 9.723], [-3.851, -6.629, 9.87], [-2.546, -3.086, 9.87], [1.61, -6.629, 9.87], [-4.62, -4.355, 10.324], [-0.438, -7.886, 10.502], [0.855, -4.317, 10.325], [-5.615, -5.977, 10.513], [-4.31, -2.455, 10.486], [-0.14, -5.96, 10.487], [-0.496, -1.832, 11.398], [-3.207, -8.964, 11.382], [-1.846, -5.273, 11.383], [-5.121, -6.161, 12.504], [-3.99, -2.87, 12.379], [0.371, -5.861, 12.38], [-0.002, -2.012, 13.297], [-2.639, -9.092, 13.2], [-1.331, -5.543, 13.2], [-6.349, -3.733, 13.888], [-2.283, -7.208, 13.348], [-0.864, -3.671, 13.888], [-2.951, -4.968, 14.517], [-1.989, -1.282, 13.638], [-4.245, -8.477, 14.519], [-4.022, -6.567, 14.025], [-2.728, -3.037, 13.758], [1.437, -6.554, 13.763], [1.044, -2.401, 15.089], [-1.354, -9.336, 14.93], [-0.196, -6.191, 14.933], [-2.734, -8.528, 16.154], [-3.706, -11.308, 15.994], [-1.824, -13.415, 16.708], [-6.524, -11.685, 15.704], [-4.622, -13.8, 15.99], [-5.538, -9.062, 16.275], [-7.479, -14.322, 16.267], [-5.688, -16.542, 16.157], [-4.116, -8.119, 18.616], [-5.208, -10.708, 18.448], [-3.333, -12.858, 18.641], [-7.99, -11.141, 18.34], [-6.157, -13.281, 18.441], [-4.203, -15.469, 18.445], [-2.305, -10.307, 18.442], [-7.004, -15.957, 18.616], [-2.696, -8.567, 20.91], [-3.675, -11.224, 20.91], [-1.761, -13.439, 20.91], [-6.569, -11.667, 20.91], [-4.654, -13.881, 20.91], [-5.59, -9.01, 20.91], [-7.548, -14.324, 20.91], [-5.633, -16.539, 20.91], [-4.299, -7.977, 23.223], [-5.278, -10.634, 23.223], [-3.364, -12.848, 23.223], [-8.172, -11.077, 23.223], [-6.257, -13.291, 23.223], [-4.342, -15.505, 23.223], [-2.385, -10.191, 23.223], [-7.236, -15.948, 23.223]]}, "structure_relaxed_by_DFT": {"cell_angstrom": [[-6.766, -3.543, 0.0], [2.85, -7.086, 0.0], [0.0, 0.0, 28.723]], "elements": ["O", "O", "O", "Ti", "Ti", "Ti", "O", "O", "O", "O", "O", "O", "Ti", "Ti", "Ti", "O", "O", "O", "O", "O", "O", "Ti", "Ti", "Ti", "O", "O", "O", "O", "O", "O", "Ti", "Ti", "Ti", "O", "O", "O", "O", "O", "O", "Ti", "Ti", "Ti", "O", "O", "O", "O", "O", "O", "Ti", "Ti", "Ti", "O", "O", "O", "Ti", "Ti", "Ti", "Ti", "Ti", "Ti", "Ti", "Ti", "Ti", "Ti", "Ti", "Ti", "Ti", "Ti", "Ti", "Ti", "Ti", "Ti", "Ti", "Ti", "Ti", "Ti", "Ti", "Ti", "Ti", "Ti", "Ti", "Ti", "Ti", "Ti", "Ti", "Ti"], "positions_angstrom": [[-2.607, -5.076, 5.5], [-1.302, -1.533, 5.5], [-3.912, -8.618, 5.5], [-4.117, -4.518, 6.312], [0.039, -8.061, 6.312], [1.344, -4.518, 6.312], [-5.259, -6.11, 6.119], [-3.954, -2.567, 6.119], [0.202, -6.11, 6.119], [-5.957, -3.84, 6.902], [-1.802, -7.383, 6.902], [-0.496, -3.84, 6.902], [-0.19, -1.941, 6.95], [-2.801, -9.027, 6.95], [-1.495, -5.484, 6.95], [-3.273, -4.829, 7.853], [-1.968, -1.286, 7.853], [-4.579, -8.372, 7.853], [0.14, -2.063, 8.957], [-2.471, -9.149, 8.957], [-1.166, -5.606, 8.957], [-2.85, -4.986, 9.723], [-1.545, -1.443, 9.723], [-4.156, -8.528, 9.723], [-3.851, -6.629, 9.87], [-2.546, -3.086, 9.87], [1.61, -6.629, 9.87], [-4.626, -4.349, 10.334], [-0.446, -7.883, 10.505], [0.847, -4.318, 10.335], [-5.616, -5.978, 10.498], [-4.3, -2.46, 10.469], [-0.131, -5.965, 10.47], [-0.495, -1.83, 11.388], [-3.205, -8.958, 11.397], [-1.849, -5.276, 11.397], [-5.102, -6.168, 12.471], [-3.96, -2.867, 12.361], [0.392, -5.88, 12.362], [0.034, -2.025, 13.293], [-2.598, -9.118, 13.2], [-1.283, -5.55, 13.2], [-6.281, -3.749, 13.871], [-2.23, -7.227, 13.441], [-0.802, -3.703, 13.871], [-2.933, -4.966, 14.459], [-1.927, -1.303, 13.635], [-4.233, -8.49, 14.46], [-3.992, -6.578, 13.942], [-2.655, -3.059, 13.697], [1.507, -6.58, 13.7], [1.083, -2.411, 15.065], [-1.32, -9.342, 14.884], [-0.167, -6.211, 14.886], [-2.704, -8.566, 16.11], [-3.681, -11.327, 16.026], [-1.765, -13.438, 16.633], [-6.481, -11.699, 15.674], [-4.591, -13.797, 16.024], [-5.498, -9.088, 16.219], [-7.426, -14.324, 16.216], [-5.639, -16.533, 16.111], [-4.109, -8.143, 18.547], [-5.205, -10.723, 18.382], [-3.33, -12.86, 18.585], [-8.015, -11.133, 18.321], [-6.144, -13.27, 18.38], [-4.182, -15.472, 18.391], [-2.283, -10.32, 18.391], [-6.984, -15.943, 18.546], [-2.727, -8.555, 20.848], [-3.706, -11.212, 20.848], [-1.792, -13.426, 20.848], [-6.6, -11.655, 20.848], [-4.685, -13.869, 20.848], [-5.621, -8.998, 20.848], [-7.579, -14.312, 20.848], [-5.664, -16.526, 20.848], [-4.33, -7.964, 23.161], [-5.309, -10.622, 23.161], [-3.394, -12.836, 23.161], [-8.202, -11.064, 23.161], [-6.288, -13.279, 23.161], [-4.373, -15.493, 23.161], [-2.415, -10.179, 23.161], [-7.267, -15.936, 23.161]]}, "notes_on_the_results": {"known_limit": "The size of a negative barrier is unsure. Such a value says only that this method finds no barrier, with r²SCAN+rVV10's Fermi level above even HSE06's bulk conduction edge. Electrons can then enter the ceramic and bend its bands over 1 to 3 nm, so the value depends on the depth at which it's read, which here is the middle of a thin slab. On TiO₂ and titanates, and less so on NaTaO₃ and WO₃, a negative value may come more from the line-up than from bending, as it depends on which atoms place the edge. Which atoms place the edge correctly wasn't established.", "warnings": ["The ceramic's top, from which the height is taken, is at its highest O, and 0.27 Å above the bare face's. Of the atoms in its outer 1 Å, 5 of 8 O have risen by 0.27 to 0.49 Å, 1 of 8 O has sunk by 0.51 Å and 2 of 3 Ti have sunk by 0.24 Å. The rest have kept their heights within 0.1 Å.", "The ceramic itself would cleave for less than the work of adhesion, at 1.83 J/m².", "By PET-MAD's energies of known phases, these two would react, by 0.32 eV an atom. This is their contact before any new phase has grown."]}, "run_times": ["search of a film's placings with PET-MAD (86 atoms): 91 s on 16 vCPUs (AMD EPYC).", "r²SCAN+rVV10 relaxation of a slab, 5 runs (32 to 86 atoms): 40 to 443 s each on 16 vCPUs (Intel Xeon).", "r²SCAN+rVV10 levels of a slab (86 atoms): 64 s on 16 vCPUs (Intel Xeon)."]}